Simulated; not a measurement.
{"formula": "MnPd2As", "space_group": "Fm-3m", "property": "phonon-limited electrical resistivity", "method": {"name": "An attempt at harmonic phonons and their coupling to each spin's electrons by linear response in PBEsol, without spin–orbit coupling", "program": "dft", "known_error": "It leaves out magnons and disorder of the spins, and in our tests it gave 0.24 to 0.79 times the measured resistivities of seven magnets that are ordered at 300 K, and Fe's current a polarisation of 21%, against 77% measured in a film (arXiv:2412.20531)."}, "notes": ["It's in PBEsol since we don't run r²SCAN's linear response on magnets.", "The remaining notes are on the crystal's structure and ground state.", "r²SCAN can give a metal moments that are too large, or that the real one lacks, and can choose the wrong order."], "values": {"resistivity_300K_microohm_cm": null}, "structure": {"cell": {"a": 6.254}, "sites": [["Mn", "4a", 0, 0, 0], ["Pd", "8c", 0.25, 0.25, 0.25], ["As", "4b", 0.5, 0.5, 0.5]], "relaxed_in": "r²SCAN", "starting_structure": "a calculated one from the Materials Project"}, "ground_state": {"method": "r²SCAN", "program": "dft", "energy_above_hull_meV_per_atom": 105, "magnetic_order": "ferromagnetic"}, "notes_on_the_results": {"notes": ["No value is given. In PBEsol it has an imaginary harmonic phonon, of 3.7i meV at q = (0.67, 0.67, 0) in the reciprocal axes of the cell that is given. In this magnetic order the crystal may distort, or be held by its atoms' own motion, or the functional may be wrong. A mode this small can also come from too few k-points. In that phonon, Pd has 56% of the atoms' mean square displacement, Mn 22% and As 22%. Of the mean square motion between Pd and its nearest neighbours (As and Mn), nearly all is across the bonds. The run stops at the first phonon past about 2.5i meV, so any that it hadn't reached may be more strongly imaginary. For the linear response, the crystal was first relaxed again in PBEsol, where its volume is 3.4% smaller. The moments within its atoms' spheres are 7% below the ground state's, and its net moment is 4.18 μB per formula unit, against the ground state's 4.38."]}, "run_times": {"this_property": ["PBEsol single point (4 atoms, 5×5×5 k-mesh, spin-polarised): 4 s on 4 vCPUs (AMD EPYC).", "PBEsol relaxation, 2 runs (4 atoms, spin-polarised): 9 s (9×9×9 k-mesh, 5 steps) and 13 s (15×15×15 k-mesh, 4 steps) on 4 vCPUs (AMD EPYC).", "PBEsol DFPT electron–phonon coupling with its ground state and Boltzmann resistivity, stopped early after an imaginary phonon (4 atoms, 9×9×9 k-mesh, 3×3×3 q-mesh, spin-polarised): 3.6 min on 16 vCPUs (AMD EPYC).", "Together these used 60 vCPU-minutes."]}}